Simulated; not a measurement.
{"formula": "CuInTiTe3", "space_group": "Cmcm", "property": "plasma frequency and Fermi velocity", "method": {"name": "r²SCAN+rVV10", "program": "The DFT code and BoltzTraP2 26.3.1", "known_error": "In our tests on 28 metals, its plasma frequencies missed the measured ones by 13% in the median and were mostly too high, most of all in the magnets Fe and FeSn, at 1.7 and 2.6 times the measured."}, "notes": ["BoltzTraP2 interpolated the bands from 1527 irreducible k-points. The sums over the Fermi surface are at 300 K, without spin–orbit coupling. The plasma frequency is Drude's, unscreened. All electrons are taken to have one mean free path λ, which isn't calculated. Correlations that make electrons heavier are left out.", "These are the figures of the magnetic order that is given, and can change much with that order."], "caution": "Some of these results are doubtful; see the notes after them.", "structure": {"cell": {"a": 3.95, "b": 14.691, "c": 10.45}, "sites": [["Cu", "4c", 0, 0.4661, 0.25], ["In", "4c", 0, 0.7582, 0.25], ["Ti", "4a", 0, 0, 0], ["Te", "4c", 0, 0.0763, 0.25], ["Te", "8f", 0, 0.3673, 0.0498]], "relaxed_in": "r²SCAN+rVV10", "starting_structure": "a calculated one from the Open Quantum Materials Database"}, "values": {"plasma_frequency_eV": 1.25, "rms_fermi_velocity_1e5_m_per_s": 3.21, "resistivity_times_mean_free_path_1e-16_ohm_m2": 111, "lowest_plasma_frequency_eV": 0.96, "highest_plasma_frequency_eV": 1.47, "resistivity_times_mean_free_path_along_best_axis_1e-16_ohm_m2": 85.2, "resistivity_times_mean_free_path_along_worst_axis_1e-16_ohm_m2": 198}, "ground_state": {"method": "r²SCAN+rVV10", "program": "dft", "energy_above_hull_meV_per_atom": 83, "magnetic_order": "antiferromagnetic", "kind_of_order_is_decided_in_this_method": false}, "notes_on_the_results": {"notes": ["The plasma frequency is 1.47 eV along a, 1.26 along c and 0.96 along b, with a root mean square of 1.25. On their own k-mesh, these sums have 0.15 states per eV and atom at the Fermi level.", "The resistivity times λ is 85.2 × 10⁻¹⁶ Ω m² along a, 97.6 along c and 198 along b, with a harmonic mean of 111.", "In this method it has few carriers, whose number rests on a slight overlap of the bands, so these figures are only rough.", "The remaining notes are on the crystal's structure and ground state.", "The magnetic order is undecided, since the lowest states are too close to rank with confidence. Only some starts reach its moments, and DFT often gives such a metal moments that the real one lacks, so this one's may not be real."]}, "run_times": {"this_property": ["r²SCAN+rVV10 single point with band energies, 9 runs (12 atoms, 320 k-points, spin-polarised): from 49 s (bands at 85 k-points) to 67 s (bands at 320 k-points) on 16 vCPUs (AMD EPYC), summing to 9.1 min.", "BoltzTraP2, band interpolation and Boltzmann transport, 4 runs (12 atoms, 16 bands): from 4 s (85 irreducible k-points) to 15 s (1,527 irreducible k-points) on 4 vCPUs (AMD EPYC), summing to 27 s.", "Together these used 2.5 vCPU-hours."]}}